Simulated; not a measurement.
{"formula": "AgF2", "space_group": "Pbca", "property": "quasiparticle band gap", "method": {"name": "G₀W₀ from r²SCAN, without phonons or spin–orbit coupling", "program": "VASP 6.6.1", "known_error": "We have no test on such magnets, and in our tests on 16 magnetic insulators of 3d metals, G₀W₀ from r²SCAN missed the measured gap, mostly an optical one, by 0.35 eV on average and by 1.1 at worst, and was usually too narrow."}, "notes": ["Spin–orbit coupling on Ag could move the gap by tenths of an eV or more, either way.", "VASP gives the quasiparticle levels, in the ground state's magnetic order, and our own scripts extrapolate them in k-points and basis and interpolate them between k-points.", "Coordinates of k are in the reciprocal axes of the conventional cell.", "The remaining notes are on the crystal's structure and ground state.", "r²SCAN can choose the wrong magnetic order, or give one to a crystal that really has none."], "values": {"band_gap_eV": 1.89, "gap_type": "indirect, but nearly direct", "valence_top_at": "zone-boundary point k = (0.5, 0.5, 0.5)", "conduction_bottom_at": "near k = (0.31, 0.5, 0.08)", "least_direct_gap_eV": 1.95, "least_direct_gap_at": "near k = (0.42, 0.43, 0.33)", "numerical_error_eV": 0.13, "band_gap_with_spin_orbit_eV": null, "band_gap_in_r²SCAN_eV": 0.77, "quasiparticle_weight_at_valence_top": 0.63, "quasiparticle_weight_at_conduction_bottom": 0.61}, "measured": ["Measured: band gap 2.2 eV (alpha-AgF2, ceramic, spectroscopic ellipsometry)."], "structure": {"cell": {"a": 5.145, "b": 5.622, "c": 5.782}, "sites": [["Ag", "4a", 0, 0, 0], ["F", "8c", 0.1872, 0.1978, 0.37]], "relaxed_in": "r²SCAN", "starting_structure": "a measured one from the Crystallography Open Database"}, "ground_state": {"method": "r²SCAN", "program": "our DFT code", "energy_above_hull_meV_per_atom": 0, "band_gap_eV": 0.74, "magnetic_order": "antiferromagnetic"}, "notes_on_the_results": {"notes": ["By their charge within the atoms' spheres, at the nearest k-points that were calculated, the states at the top are 52% Ag d and 40% F p, and those at the bottom 61% Ag d and 30% F p. In these runs r²SCAN's own gap is 0.77 eV, and these two states lie 0.80 eV apart in it. The electrons' permittivity ε∞, in the RPA on r²SCAN's orbitals, is 5.3 on the finest mesh, and 5.6 on the one before. The quasiparticles' weights Z are 0.63 at the top and 0.61 at the bottom.", "Convergence: meshes of 4, 16 and 27 k-points, with the screening and the empty bands cut off at 100 eV, put the two edge states 1.88 eV apart. Extrapolating the mesh changes that by +0.04 eV, and extrapolating the basis by −0.04 eV. These steps are numerical, and only their sum is G₀W₀'s gap. The basis's effect was found on a coarse mesh, with cutoffs of up to 340 eV, and carried to these states by a fit on their orbitals. The gap's numerical error is about ±0.13 eV, mostly from the k-mesh.", "With spin–orbit coupling and the spins along c, the gap is 1.83 eV. The shifts are those of like states in self-consistent r²SCAN+U, at the edges' k-points and others near them in energy. That run has a U of 4 eV, starts from the collinear filling of the d orbitals, and tries no other. These values with the coupling are unsure, since on Ag the coupling may be strong enough to reorder a shell or to bring another level to the gap, which such shifts would miss."]}, "run_times": {"this_property": ["Our DFT code, r²SCAN single point with band energies (12 atoms, 240 k-points, bands at 12 k-points, spin-polarised): 10 s on 16 vCPUs (AMD EPYC)."]}}